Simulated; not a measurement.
{"material": "amorphous BTaO₄ on monolayer WS₂", "family": "amorphous insulators on monolayer channels", "design": {"channel": "WS2", "host": "Ta", "guest": "B", "share": 0.5, "nitrogen": 0}, "what": "one periodic stack of amorphous BTaO₄ and monolayer WS₂, with two interfaces", "formula": "Ta20W12B20H8O84S24", "method": "A stack is periodic, with one perfect trigonal prismatic sheet of 12 formula units between the two faces of a film of the insulator. The film was melted and quenched alone by the learned potential PET-MAD, with every mass set to 25 u, and four hydrogens on each face, which extra anions balance (two H₂O in an oxide). Restraints kept it within 21 Å, the anions apart, and each hydrogen on an anion near its face. That potential, with D3's dispersion, laid the sheet on the film and set the stack's height. Then r²SCAN+rVV10 relaxed its atoms for up to about eight steps at Γ, and r²SCAN at one other k-point lined up the sheet and the film's middle by the potentials at their atoms. The insulator's edges are medians over 6 cells of the glass alone, which PET-MAD quenched and r²SCAN relaxed. They are from PBE0 with 1/ε∞ of exact exchange, in one snapshot of PET-MAD's zero-point and 300 K vibrations. The sheet is cut from the 2H crystal, as r²SCAN+rVV10 relaxes that. Its edges are the free sheet's in HSE06, each moved as spin–orbit coupling moves r²SCAN's. The code is our DFT code, but for the crystal, the spin–orbit shifts and the glass's ε∞, which are VASP's.", "check_against_measurements": {"summary": "This method failed its check, against 20 barriers for holes by photoemission on MoS₂ and WS₂ of one or more layers. A change of insulator was 1.31 eV off (root mean square), where 0.5 was allowed and predicting no change gives 1.28. The values were 1.0 eV off, and the worst, one each of TiO₂ and ZnO, 2.5 eV. Three changes of channel on silica were 0.95 eV off, against 0.57. Six conduction edges by internal photoemission were from 0.4 eV too low to 1.4 eV too high. These figures are from before hydrogen was tethered to the anions in the melt. The channel's gap, which the barrier for electrons subtracts, is unchecked, as are the density, the permittivity and the bonds.", "properties": {}}, "caveats": ["The barriers rest on the dipoles of the film's faces, which the potential and the assumed amount of hydrogen set, and the standard errors leave that out. The potential feels no long-range field, and nothing keeps a film unpolarised. So a stack's barriers are for the film's middle, between faces whose own can differ by 2 eV. An insulator that is grown on a sheet may meet it quite differently, and its screening of the sheet's gap isn't included.", "A stack has a gap if r²SCAN gives it over 0.3 eV at its one k-point. The others are averaged in, and the mean is unsound if they are the majority.", "By our own rule, a cell is partly crystallised if its cations' strongest Bragg peak is over half a perfect crystal's. Glassy ones have 0.15 to 0.4 of it, and some lie between.", "The hybrid's gaps of these glasses can miss those of real films by about 2 eV either way. Silica's is 9.9 eV against a measured 8.9 (Afanas'ev and Stesmans, 2000).", "The quick quench leaves defects in some films, such as molecules of water, or silicon with under four anions."], "this_stack": {"electron_barrier_ev": 1.237, "hole_barrier_ev": 3.195, "r2scan_gap_at_one_k_point_ev": 2.489}, "mean_of_all_stacks": {"electron_barrier_ev": 1.041, "hole_barrier_ev": 3.39, "percent_with_a_gap": 100.0}, "partly_crystallised": false, "strongest_bragg_peak_of_the_cations": 0.202, "closest_pair_across_without_hydrogen": {"atoms": "S–O", "angstrom": 3.05}, "hydrogens_on_no_anion": 0, "oxygens_with_two_or_more_hydrogens": 2, "quench_ps": 14.7, "structure_from_learned_potential": {"lattice_angstrom": [[10.97, 0.0, 0.0], [-5.485, 9.5, 0.0], [0.0, 0.0, 27.181]], "sites_fractional": [["W", 0.1842, 0.6666, 0.0563], ["S", 0.8525, 0.3343, 0.9992], ["S", 0.8514, 0.3341, 0.1145], ["W", 0.351, 0.0003, 0.0566], ["S", 0.0177, 0.6677, 0.9992], ["S", 0.0186, 0.6674, 0.1143], ["W", 0.1844, 0.1667, 0.0574], ["S", 0.8514, 0.834, 0.9998], ["S", 0.8511, 0.8337, 0.1149], ["W", 0.3512, 0.5, 0.057], ["S", 0.0179, 0.1665, 0.0002], ["S", 0.0182, 0.1674, 0.115], ["W", 0.5172, 0.8331, 0.0567], ["S", 0.1846, 0.4994, 0.9992], ["S", 0.1851, 0.5014, 0.1144], ["W", 0.5187, 0.3345, 0.0569], ["S", 0.1843, 0.0008, 0.9996], ["S", 0.1854, 0.0007, 0.1145], ["W", 0.6845, 0.667, 0.0572], ["S", 0.3509, 0.3327, 0.9996], ["S", 0.3519, 0.3334, 0.1146], ["W", 0.8515, 0.0002, 0.0574], ["S", 0.5179, 0.6667, 0.9995], ["S", 0.5174, 0.6675, 0.1145], ["W", 0.687, 0.1677, 0.0567], ["S", 0.3516, 0.8344, 0.9989], ["S", 0.3501, 0.8337, 0.1134], ["W", 0.8518, 0.5008, 0.0568], ["S", 0.5201, 0.1681, 0.0001], ["S", 0.5205, 0.1674, 0.1131], ["W", 0.0178, 0.8339, 0.0572], ["S", 0.6847, 0.5005, 0.9994], ["S", 0.6848, 0.5001, 0.1145], ["W", 0.0183, 0.3339, 0.0572], ["S", 0.6853, 0.0, 0.9994], ["S", 0.6836, 0.0001, 0.1142], ["O", 0.5521, 0.8914, 0.3826], ["O", 0.066, 0.7818, 0.3895], ["O", 0.4342, 0.0861, 0.7369], ["B", 0.9371, 0.2191, 0.7199], ["O", 0.6775, 0.5937, 0.5985], ["B", 0.9703, 0.1065, 0.8571], ["O", 0.5209, 0.7811, 0.7375], ["O", 0.1325, 0.7962, 0.6657], ["O", 0.6034, 0.7548, 0.2423], ["B", 0.1839, 0.2642, 0.7166], ["O", 0.8276, 0.3254, 0.4947], ["O", 0.8174, 0.1607, 0.7485], ["O", 0.3018, 0.0081, 0.279], ["O", 0.5008, 0.7479, 0.6306], ["O", 0.2152, 0.3239, 0.6705], ["O", 0.6952, 0.6389, 0.6835], ["Ta", 0.6989, 0.3717, 0.3266], ["O", 0.4721, 0.892, 0.2145], ["Ta", 0.2233, 0.3726, 0.5178], ["Ta", 0.3757, 0.1272, 0.5943], ["B", 0.3143, 0.1067, 0.2435], ["Ta", 0.5319, 0.4201, 0.555], ["B", 0.2621, 0.2782, 0.2851], ["O", 0.7814, 0.1193, 0.4306], ["Ta", 0.0006, 0.4861, 0.5026], ["O", 0.4028, 0.1065, 0.9023], ["O", 0.0192, 0.0013, 0.4623], ["Ta", 0.7618, 0.4673, 0.792], ["O", 0.1328, 0.864, 0.47], ["O", 0.2511, 0.7977, 0.7547], ["Ta", 0.8287, 0.142, 0.5015], ["Ta", 0.9726, 0.0574, 0.294], ["O", 0.5879, 0.4234, 0.7535], ["O", 0.7549, 0.5499, 0.8449], ["O", 0.7107, 0.2406, 0.6218], ["B", 0.4745, 0.926, 0.3516], ["O", 0.0557, 0.1124, 0.6283], ["O", 0.9283, 0.8091, 0.6014], ["O", 0.7616, 0.3335, 0.387], ["O", 0.2162, 0.3167, 0.5845], ["O", 0.0538, 0.2165, 0.7375], ["Ta", 0.8474, 0.6745, 0.5491], ["O", 0.7115, 0.0959, 0.5567], ["O", 0.3495, 0.1917, 0.83], ["B", 0.4088, 0.7962, 0.6387], ["O", 0.9721, 0.9946, 0.8348], ["O", 0.8574, 0.5356, 0.3002], ["O", 0.0849, 0.8814, 0.7997], ["O", 0.4861, 0.3247, 0.6169], ["O", 0.9155, 0.6207, 0.7512], ["O", 0.8912, 0.1457, 0.254], ["B", 0.1592, 0.2526, 0.6281], ["O", 0.2813, 0.0856, 0.6564], ["B", 0.2867, 0.2277, 0.426], ["O", 0.0201, 0.2404, 0.5153], ["O", 0.7958, 0.8642, 0.4233], ["O", 0.7013, 0.1689, 0.2267], ["O", 0.0299, 0.4943, 0.3394], ["B", 0.4407, 0.3745, 0.3479], ["O", 0.4978, 0.0556, 0.5887], ["O", 0.0703, 0.5614, 0.6614], ["O", 0.7884, 0.9153, 0.3204], ["O", 0.6139, 0.2554, 0.8054], ["O", 0.9751, 0.9603, 0.2365], ["O", 0.1921, 0.5227, 0.5111], ["O", 0.3884, 0.3846, 0.3033], ["B", 0.6437, 0.1325, 0.5904], ["O", 0.0286, 0.3885, 0.4331], ["Ta", 0.5116, 0.0583, 0.2467], ["O", 0.7028, 0.4904, 0.5214], ["O", 0.4203, 0.2338, 0.5312], ["O", 0.2571, 0.3042, 0.4585], ["B", 0.0739, 0.9596, 0.8361], ["O", 0.137, 0.2496, 0.3022], ["B", 0.8737, 0.9017, 0.4722], ["B", 0.3084, 0.0992, 0.868], ["O", 0.2872, 0.2549, 0.7414], ["Ta", 0.4433, 0.91, 0.742], ["O", 0.0719, 0.1979, 0.8884], ["Ta", 0.0705, 0.7926, 0.7386], ["Ta", 0.1726, 0.877, 0.3336], ["O", 0.0199, 0.9102, 0.7056], ["O", 0.6567, 0.1339, 0.8875], ["Ta", 0.7459, 0.175, 0.8097], ["Ta", 0.9285, 0.3216, 0.3777], ["O", 0.3433, 0.9019, 0.3629], ["B", 0.1323, 0.986, 0.4568], ["O", 0.4464, 0.9052, 0.6719], ["Ta", 0.7517, 0.969, 0.3839], ["O", 0.2765, 0.7268, 0.6198], ["O", 0.9257, 0.1475, 0.3583], ["O", 0.569, 0.999, 0.7958], ["O", 0.8517, 0.7729, 0.4949], ["O", 0.5845, 0.4418, 0.3533], ["O", 0.3985, 0.1097, 0.2058], ["Ta", 0.4417, 0.2412, 0.7677], ["B", 0.8059, 0.199, 0.2614], ["O", 0.8117, 0.9642, 0.5017], ["O", 0.8045, 0.5141, 0.6466], ["B", 0.074, 0.7528, 0.4386], ["O", 0.9712, 0.4087, 0.5764], ["Ta", 0.8978, 0.4011, 0.6362], ["Ta", 0.6262, 0.7711, 0.6834], ["O", 0.3544, 0.2881, 0.3832], ["O", 0.267, 0.1979, 0.2465], ["O", 0.4269, 0.495, 0.5289], ["O", 0.9854, 0.627, 0.5434], ["O", 0.5366, 0.9866, 0.3081], ["O", 0.0791, 0.9815, 0.3274], ["O", 0.0959, 0.7103, 0.2967], ["Ta", 0.0855, 0.958, 0.6362], ["B", 0.7259, 0.5784, 0.6454], ["O", 0.8693, 0.3759, 0.8094], ["B", 0.1596, 0.694, 0.6476], ["O", 0.8105, 0.2698, 0.3035], ["O", 0.0238, 0.6176, 0.452], ["O", 0.1928, 0.9896, 0.5738], ["O", 0.5595, 0.2404, 0.2879], ["O", 0.1699, 0.0017, 0.8747], ["O", 0.938, 0.2861, 0.6778], ["O", 0.8589, 0.125, 0.8484], ["O", 0.7701, 0.9377, 0.6769], ["B", 0.995, 0.5767, 0.3122], ["O", 0.2505, 0.0909, 0.4338], ["H", 0.9297, 0.959, 0.206], ["H", 0.5556, 0.6571, 0.2517], ["H", 0.5106, 0.8298, 0.2228], ["H", 0.6648, 0.8049, 0.2699], ["H", 0.709, 0.1065, 0.9091], ["H", 0.4913, 0.1929, 0.8983], ["H", 0.1363, 0.1659, 0.8973], ["H", 0.5579, 0.0636, 0.8906]]}, "structure_after_r2scan": {"lattice_angstrom": [[10.97, 0.0, 0.0], [-5.485, 9.5, 0.0], [0.0, 0.0, 27.181]], "sites_fractional": [["W", 0.2107, 0.6809, 0.0641], ["S", 0.8784, 0.348, 0.007], ["S", 0.8777, 0.3479, 0.1227], ["W", 0.3774, 0.0142, 0.0643], ["S", 0.0437, 0.6809, 0.0067], ["S", 0.0448, 0.6813, 0.1222], ["W", 0.2112, 0.1809, 0.0651], ["S", 0.8776, 0.848, 0.0069], ["S", 0.8777, 0.8478, 0.1222], ["W", 0.3776, 0.5144, 0.0646], ["S", 0.045, 0.1816, 0.0077], ["S", 0.0443, 0.1808, 0.1229], ["W", 0.5442, 0.8477, 0.0641], ["S", 0.2106, 0.5136, 0.0068], ["S", 0.2115, 0.5154, 0.1224], ["W", 0.5446, 0.348, 0.0649], ["S", 0.2108, 0.0149, 0.0068], ["S", 0.2108, 0.0135, 0.1224], ["W", 0.7107, 0.6809, 0.0646], ["S", 0.3775, 0.3474, 0.0071], ["S", 0.378, 0.3481, 0.1227], ["W", 0.8778, 0.0147, 0.0647], ["S", 0.5442, 0.6806, 0.0067], ["S", 0.544, 0.6816, 0.1222], ["W", 0.7118, 0.1812, 0.0648], ["S", 0.3774, 0.8479, 0.0063], ["S", 0.3772, 0.8471, 0.1215], ["W", 0.8776, 0.5144, 0.0647], ["S", 0.5456, 0.1818, 0.0072], ["S", 0.5448, 0.1805, 0.122], ["W", 0.0446, 0.8479, 0.0645], ["S", 0.7109, 0.5143, 0.0069], ["S", 0.7111, 0.5146, 0.1226], ["W", 0.0446, 0.3479, 0.065], ["S", 0.7118, 0.0151, 0.0066], ["S", 0.7103, 0.0135, 0.1223], ["O", 0.5331, 0.8585, 0.3729], ["O", 0.0524, 0.7769, 0.3909], ["O", 0.4161, 0.0666, 0.7313], ["B", 0.9312, 0.2105, 0.7149], ["O", 0.6607, 0.5829, 0.5914], ["B", 0.949, 0.0805, 0.8566], ["O", 0.509, 0.7642, 0.7285], ["O", 0.1245, 0.7823, 0.663], ["O", 0.5577, 0.7527, 0.251], ["B", 0.1785, 0.2587, 0.706], ["O", 0.8153, 0.3125, 0.4824], ["O", 0.8163, 0.1531, 0.7455], ["O", 0.3165, 0.0566, 0.2965], ["O", 0.4944, 0.7445, 0.6224], ["O", 0.1983, 0.3092, 0.6583], ["O", 0.6897, 0.6285, 0.6765], ["Ta", 0.7339, 0.4032, 0.3256], ["O", 0.4336, 0.9038, 0.2314], ["Ta", 0.2102, 0.351, 0.5083], ["Ta", 0.3587, 0.1118, 0.589], ["B", 0.3082, 0.1418, 0.26], ["Ta", 0.5186, 0.4048, 0.5492], ["B", 0.247, 0.305, 0.3061], ["O", 0.7201, 0.0669, 0.4348], ["Ta", 0.9942, 0.4607, 0.4949], ["O", 0.415, 0.1689, 0.8992], ["O", 0.0174, 0.9872, 0.4612], ["Ta", 0.7513, 0.4504, 0.7877], ["O", 0.1206, 0.8406, 0.4717], ["O", 0.2422, 0.7768, 0.7504], ["Ta", 0.8043, 0.1265, 0.4976], ["Ta", 0.9597, 0.054, 0.2973], ["O", 0.5914, 0.41, 0.7424], ["O", 0.7263, 0.5249, 0.8398], ["O", 0.6888, 0.2208, 0.621], ["B", 0.4706, 0.93, 0.353], ["O", 0.0335, 0.0874, 0.6236], ["O", 0.9193, 0.7811, 0.5986], ["O", 0.8114, 0.3505, 0.3772], ["O", 0.1884, 0.2753, 0.5724], ["O", 0.0528, 0.213, 0.7301], ["Ta", 0.8382, 0.6524, 0.5442], ["O", 0.693, 0.0841, 0.5538], ["O", 0.3505, 0.2085, 0.8196], ["B", 0.3988, 0.7871, 0.6323], ["O", 0.9683, 0.9797, 0.8331], ["O", 0.8821, 0.5755, 0.3011], ["O", 0.0913, 0.8779, 0.7973], ["O", 0.4653, 0.3101, 0.6112], ["O", 0.9104, 0.6091, 0.7495], ["O", 0.8954, 0.1477, 0.2528], ["B", 0.1366, 0.2263, 0.6186], ["O", 0.2649, 0.0703, 0.6515], ["B", 0.2932, 0.1993, 0.4239], ["O", 0.0047, 0.2486, 0.5008], ["O", 0.7895, 0.8614, 0.4233], ["O", 0.6918, 0.1565, 0.2293], ["O", 0.0698, 0.5388, 0.3282], ["B", 0.4609, 0.3755, 0.3585], ["O", 0.478, 0.0369, 0.5857], ["O", 0.0532, 0.5454, 0.6522], ["O", 0.784, 0.9049, 0.3183], ["O", 0.6027, 0.2388, 0.7966], ["O", 0.985, 0.9595, 0.2437], ["O", 0.1908, 0.5099, 0.5054], ["O", 0.3755, 0.3973, 0.3266], ["B", 0.6237, 0.1157, 0.5884], ["O", 0.0477, 0.3883, 0.4194], ["Ta", 0.5071, 0.0875, 0.2551], ["O", 0.691, 0.471, 0.5169], ["O", 0.4124, 0.2171, 0.5255], ["O", 0.2469, 0.2719, 0.4518], ["B", 0.0813, 0.9604, 0.8326], ["O", 0.1189, 0.2887, 0.3192], ["B", 0.8702, 0.8947, 0.4715], ["B", 0.3178, 0.1321, 0.8617], ["O", 0.2888, 0.2567, 0.7286], ["Ta", 0.4329, 0.8932, 0.7359], ["O", 0.0361, 0.1683, 0.8921], ["Ta", 0.0658, 0.7815, 0.7367], ["Ta", 0.179, 0.9088, 0.3446], ["O", 0.0111, 0.8956, 0.7031], ["O", 0.6458, 0.1354, 0.8815], ["Ta", 0.7347, 0.1584, 0.806], ["Ta", 0.9845, 0.3493, 0.3579], ["O", 0.341, 0.9027, 0.3679], ["B", 0.1223, 0.9613, 0.4553], ["O", 0.4352, 0.8948, 0.6661], ["Ta", 0.7319, 0.9554, 0.3831], ["O", 0.2648, 0.7133, 0.6146], ["O", 0.8871, 0.1359, 0.3572], ["O", 0.561, 0.9849, 0.7882], ["O", 0.8417, 0.7612, 0.4935], ["O", 0.6049, 0.4522, 0.3561], ["O", 0.384, 0.1444, 0.22], ["Ta", 0.4356, 0.233, 0.7568], ["B", 0.8135, 0.2085, 0.2569], ["O", 0.821, 0.9657, 0.5026], ["O", 0.7893, 0.4988, 0.6349], ["B", 0.0642, 0.7348, 0.4378], ["O", 0.9456, 0.3754, 0.5693], ["Ta", 0.8812, 0.3825, 0.6295], ["Ta", 0.6178, 0.759, 0.6749], ["O", 0.4006, 0.2671, 0.3915], ["O", 0.241, 0.2174, 0.2678], ["O", 0.4117, 0.4757, 0.5221], ["O", 0.9716, 0.5979, 0.536], ["O", 0.5467, 0.0312, 0.3187], ["O", 0.0792, 0.0112, 0.338], ["O", 0.115, 0.7644, 0.2979], ["Ta", 0.0698, 0.9375, 0.6329], ["B", 0.7138, 0.567, 0.6374], ["O", 0.857, 0.3596, 0.8082], ["B", 0.1473, 0.6802, 0.6422], ["O", 0.8477, 0.313, 0.2905], ["O", 0.0214, 0.5985, 0.4461], ["O", 0.1762, 0.9753, 0.5691], ["O", 0.5913, 0.2818, 0.2849], ["O", 0.1861, 0.0203, 0.8684], ["O", 0.9237, 0.2726, 0.6725], ["O", 0.8352, 0.0924, 0.8442], ["O", 0.7623, 0.9262, 0.6706], ["B", 0.0238, 0.6229, 0.3092], ["O", 0.2385, 0.0552, 0.4266], ["H", 0.9366, 0.9325, 0.2125], ["H", 0.5065, 0.6575, 0.2629], ["H", 0.4687, 0.8369, 0.2355], ["H", 0.6345, 0.8026, 0.2742], ["H", 0.675, 0.0941, 0.9069], ["H", 0.491, 0.2646, 0.8947], ["H", 0.1069, 0.1456, 0.9015], ["H", 0.5547, 0.1255, 0.8901]]}, "definitions": "The barrier for holes is the channel's valence edge less the insulator's, and that for electrons is the insulator's conduction edge less the channel's. By our own rule, the glass's valence edge passes over one filled level for every 20 anions, which in oxides usually puts it 0.2 to 0.7 eV under the highest, and with nitrogen can put it further. Its conduction edge passes over up to as many empty levels that are spread over fewer than ten atoms.", "run_times": ["r²SCAN and HSE06 on the channel in our DFT code, 2 runs (3 to 12 atoms): 22 to 28 s each on 16 vCPUs (AMD EPYC, Intel Xeon).", "melt, quench and vibrations of the glass with PET-MAD, 6 runs (108 atoms): 2,777 to 2,928 s each on 4 vCPUs (AMD EPYC).", "r²SCAN relaxation of the glass in our DFT code, 6 runs (108 atoms): 196 to 463 s each on 16 vCPUs (AMD EPYC).", "levels of the glass in our DFT code, once with HSE06 and twice with dielectric-dependent PBE0, 6 runs (108 atoms): 207 to 938 s each on 16 vCPUs (AMD EPYC).", "melt and quench of the film with PET-MAD, 16 runs (132 atoms): 1,993 to 2,353 s each on 4 vCPUs (AMD EPYC).", "relaxation of the sheet on the film with PET-MAD and D3, 16 runs (168 atoms): 502 to 789 s each on 4 vCPUs (AMD EPYC).", "r²SCAN+rVV10 relaxation of the stack in our DFT code, 16 runs (168 atoms): 70 to 147 s each on 16 vCPUs (AMD EPYC, Intel Xeon)."]}